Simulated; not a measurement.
{"formula": "HfTe2S6", "space_group": "C2/m", "property": "electronic permittivity and Born charges", "method": {"name": "HSE06 perturbation theory, with the ions held, on the structure from r²SCAN+rVV10", "program": "dft", "known_error": "In our tests of HSE06 on 19 crystals without moments, the electronic permittivity was typically 2% from the measured one, and at worst 35% too low."}, "notes": ["The indices and the reflectance, at normal incidence, hold well below the gap and above the vibrations, and the polarisability is by Clausius and Mossotti's relation. A single permittivity is a mean over directions, and the single index and the reflectance follow from the mean electronic permittivity. The principal indices are listed lowest first, and the birefringence is their spread.", "Tensors have x along a and y in the plane of a and b, and a Born tensor is that of the atom at its site's listed position, with a row for each direction of the field. An element's sites are numbered in the structure's order.", "The values leave out spin–orbit coupling.", "The remaining notes are on the crystal's structure and ground state.", "Without spin–orbit coupling, a narrow gap in r²SCAN+rVV10 of a compound of Sb, Te, Hg or Tl can be too wide as well as too narrow."], "caution": "Some of these results are doubtful; see the notes after them.", "structure": {"cell": {"a": 12.118, "b": 3.73, "c": 10.611, "beta": 114.05}, "sites": [["Hf", "2a", 0, 0, 0], ["Te", "4i", 0.3336, 0, 0.6697], ["S", "4i", -0.0057, 0, 0.2369], ["S", "4i", 0.3361, 0, 0.4152], ["S", "4i", 0.3402, 0, 0.9191]], "relaxed_in": "r²SCAN+rVV10", "starting_structure": "a calculated one from the Alexandria database"}, "values": {"electronic_permittivity": 11.1, "refractive_index": 3.33, "principal_refractive_indices": [2.261, 3.695, 3.803], "birefringence": 1.543, "reflectance_below_the_gap": 0.289, "electronic_polarisability_Å3_per_formula_unit": 40.3, "electronic_permittivity_tensor": [[5.42, 0, 1.68], [0, 13.7, 0], [1.68, 0, 14.2]], "born_charges_e": [{"site": "Hf", "mean": 5.33, "tensor": [[1.45, 0, 1.63], [0, 5.94, 0], [1.86, 0, 8.61]]}, {"site": "Te", "mean": 6.55, "tensor": [[1.76, 0, 1.18], [0, 9.6, 0], [1.21, 0, 8.3]]}, {"site": "S1", "mean": -3.21, "tensor": [[-0.83, 0, -0.93], [0, -4.77, 0], [-0.26, 0, -4.03]]}, {"site": "S2", "mean": -3.15, "tensor": [[-0.75, 0, -0.61], [0, -4.67, 0], [-0.73, 0, -4.02]]}, {"site": "S3", "mean": -2.86, "tensor": [[-0.9, 0, -0.45], [0, -3.13, 0], [-1.16, 0, -4.55]]}]}, "ground_state": {"method": "r²SCAN+rVV10", "program": "dft", "energy_above_hull_meV_per_atom": 82, "magnetic_order": "none"}, "notes_on_the_results": {"notes": ["Those differ slightly, which adds to the error of any difference between the runs, and can by itself fail a check.", "The field's first k-mesh was too coarse, so HSE06's response is from a finer one.", "Light that passes straight through the layers has indices of 3.695 and 3.803, which differ by 0.108.", "Where the gap without exact exchange is narrow or closed, as it is here, HSE06's electronic permittivity can be far off.", "The structure's stability wasn't tested in HSE06. In r²SCAN+rVV10 a vibration at Γ is imaginary, at 53i cm⁻¹."]}, "run_times": {"this_property": ["HSE06 single point (9 atoms, 36 k-points): 18 s on 16 vCPUs (Intel Xeon).", "HSE06 DFPT permittivity and Born charges with their ground state (9 atoms, 36 k-points): 12 min on 16 vCPUs (Intel Xeon).", "r²SCAN DFPT permittivity and Born charges with their ground state (9 atoms, 36 k-points): 55 s on 16 vCPUs (Intel Xeon).", "r²SCAN DFPT permittivity and Born charges with their ground state (9 atoms, 120 k-points, 625-point k-mesh for the density and further k-points of its own for the field's response): 1.8 min on 16 vCPUs (Intel Xeon).", "HSE06 DFPT permittivity and Born charges with their ground state (9 atoms, 180 k-points, further k-points of its own for the field's response): 4.4 min on 32 vCPUs (Intel Xeon).", "Together these used 6.4 vCPU-hours."]}}